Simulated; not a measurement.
{"material": "GaN with Lu on 16.7% of the cation sites, as a (0001) film at +1% biaxial strain", "series": ["GaN with 8 X on cation sites, in a cell of 48 formula units, as a film at +1% strain: the element X changes", "GaN with n Lu on cation sites, in a cell of 48 formula units, as a film at +1% strain: the number n changes", "GaN with 8 Lu on cation sites, in a cell of 48 formula units, as a film: the strain changes"], "method": "Plane-wave PAW DFT in our DFT code, with static nuclei, in a neutral periodic cell of 48 formula units, Ga40Lu8N48. Structures were searched with the learned potential PET-MAD, which also proposed the steps, and relaxed on r²SCAN+rVV10's forces at the k-point (¼, ¼, ¼). Values in r²SCAN, PBEsol and LDA are each relaxed again in that functional, on its own lattice, and HSE06's are single points on the r²SCAN+rVV10 structures. Energies, gaps and charges are taken on four k-points that include Γ, after a search for lower electronic states, which also tries spin in the main method, and in the others if the gap is narrow. A gap is between the last filled and the first empty level there, a defect's included. The smooth cutoff is centred at 570 eV, or 510 eV in HSE06. The film is a bulk cell with no surfaces, whose plane is held at this strain from the same composition's stress-free wurtzite phase (positive is tensile). Its height is free. The cations are in one fixed quasi-random arrangement. Coordinations are Hoppe's effective ones, with their weighted bond lengths. The layered structure is the wurtzite's own cell, relaxed with each column's mean buckling held at zero, so it needn't be a minimum. Two cells' levels are lined up by the mean electrostatic potential at their N atoms. There is no vibrational, surface or interface energy.", "known_errors": ["The checks against measurements give mean differences, for r²SCAN+rVV10 unless another method is named. Our marks were set beforehand. A value's is in brackets, and changes between compositions or stresses have to be within 50% of their size, with 80% going the right way.", "The lattice constant a, against AlScN and GaScN films: 0.8% off on 13 values (mark 1%); the changes are 31% off; 9 of 9 go the right way. This met our marks.", "The ratio c/a, against AlScN, AlBN, GaScN and ZnMgO films: 0.9% off on 20 values (mark 1.5%); the changes are 33% off; 12 of 12 go the right way. This met our marks.", "The HSE06 gap, against AlScN, AlBN, AlYN and ZnMgO films: 12% off on 13 values (mark 10%); the changes are 39% off; 7 of 8 go the right way. This missed our marks.", "The dopant's share past which rock salt is lower than wurtzite, against where it first appears in films: 33% off on 4 values (mark 25%). This missed our marks. It's 49% against 35 to 40% in AlScN, 37% against 58% in ZnMgO, and 19% against 30% in AlCrN.", "Other dopants weren't checked, nor the effects of vacancies or strain.", "VASP's r²SCAN+rVV10 differs by 1% on 7 energies (of 339 meV per formula unit on average).", "In undoped crystals, on 33 energies (of 350 meV per formula unit on average), the differences from the RPA are 3% for r²SCAN+rVV10, 5% for r²SCAN, 9% for PBEsol, 6% for LDA and 4% for HSE06.", "A doped cell's stress-free phases are searched twice, the second time harder. So a lower form may remain.", "Another quasi-random arrangement of the dopants changed 36 energies between phases by 5% on average, and 27 meV per formula unit at most."], "energy_over_the_wurtzite_phase_meV_per_formula_unit": {"layered hexagonal (held flat)": {"r²SCAN+rVV10": 405.5, "r²SCAN": 405.1, "PBEsol": 383.1, "LDA": 400.4, "HSE06": 416.7, "methods_agree_on_the_sign": "yes"}}, "lowest_of_these": {"r²SCAN+rVV10": "wurtzite", "r²SCAN": "wurtzite", "PBEsol": "wurtzite", "LDA": "wurtzite", "HSE06": "wurtzite"}, "changes": {"from": "GaN with Lu on 16.7% of the cation sites, as a (0001) film at 0% biaxial strain", "the layered hexagonal (held flat) phase's energy over the wurtzite phase's, in meV per formula unit": {"r²SCAN+rVV10": -49.8, "r²SCAN": -45.4, "PBEsol": -48.1, "LDA": -52.2, "HSE06": -45.7, "methods_agree_on_the_sign": "yes"}, "the wurtzite phase's gap, in eV": {"r²SCAN+rVV10": -0.16, "r²SCAN": -0.16, "PBEsol": -0.15, "LDA": -0.16, "HSE06": -0.16, "methods_agree_on_the_sign": "yes"}, "the wurtzite phase's last filled and first empty levels, in eV": {"HSE06": [0.09, -0.07]}}, "phases": {"wurtzite": {"search": "PET-MAD relaxed 17 starts, of which 17 kept this phase, and r²SCAN+rVV10 refined 1.", "r²SCAN+rVV10": {"a_A": 3.298, "c_A": 5.188, "c_over_a": 1.573, "mean_u": 0.3847, "least_and_most_buckling_of_a_column_A": [0.36, 0.67], "volume_per_cation_site_A3": 24.43, "by_element": {"Ga": {"coordination": 4.0, "bond_A": 1.965, "bader_charge_e": 1.64}, "Lu": {"coordination": 4.0, "bond_A": 2.166, "bader_charge_e": 1.96}, "N": {"coordination": 3.8, "bond_A": 1.984, "bader_charge_e": -1.7}}, "mean_stress_in_the_plane_GPa": 3.4}, "r²SCAN": {"a_A": 3.305, "c_A": 5.202}, "PBEsol": {"a_A": 3.301, "c_A": 5.197}, "LDA": {"a_A": 3.27, "c_A": 5.149}, "gap_eV": {"r²SCAN+rVV10": 2.26, "r²SCAN": 2.26, "PBEsol": 1.83, "LDA": 2.05, "HSE06": 3.1}}, "layered hexagonal (held flat)": {"r²SCAN+rVV10": {"a_A": 3.298, "c_A": 4.937, "c_over_a": 1.497, "mean_u": 0.5, "least_and_most_buckling_of_a_column_A": [0.0, 0.0], "volume_per_cation_site_A3": 23.25, "by_element": {"Ga": {"coordination": 3.1, "bond_A": 1.879, "bader_charge_e": 1.68}, "Lu": {"coordination": 4.3, "bond_A": 2.147, "bader_charge_e": 1.95}, "N": {"coordination": 3.0, "bond_A": 1.9, "bader_charge_e": -1.72}}, "mean_stress_in_the_plane_GPa": -13.2}, "r²SCAN": {"a_A": 3.305, "c_A": 4.989}, "PBEsol": {"a_A": 3.301, "c_A": 4.939}, "LDA": {"a_A": 3.27, "c_A": 4.881}, "gap_eV": {"r²SCAN+rVV10": 1.93, "r²SCAN": 1.9, "PBEsol": 1.48, "LDA": 1.73, "HSE06": 2.76}, "last_filled_and_first_empty_levels'_shifts_from_the_wurtzite_phase_eV": {"HSE06": [0.57, 0.22]}}}, "r²SCAN+rVV10_structure_of_the_wurtzite_phase": {"cell_A": [[9.894, 0.0, 0.0], [0.0, 11.424, 0.0], [0.0, 0.0, 10.376]], "fractional_positions": {"Ga": "0.0019 0.0007 0.0005; 0.1638 0.2474 0.9992; 0.9986 0.1629 0.2505; 0.1610 0.4091 0.2491; 0.9941 0.0001 0.5010; 0.1587 0.2498 0.5010; 0.9979 0.1669 0.7502; 0.1630 0.4117 0.7521; 0.0069 0.5032 0.9979; 0.1582 0.7551 0.0018; 0.0028 0.6727 0.2515; 0.1578 0.9224 0.2490; 0.9951 0.4991 0.5053; 0.1572 0.7552 0.5010; 0.9971 0.6676 0.7492; 0.1596 0.9211 0.7527; 0.3286 0.9995 0.0033; 0.4992 0.2509 0.0039; 0.3299 0.1723 0.2474; 0.5052 0.4039 0.2529; 0.5051 0.2443 0.4978; 0.3302 0.1607 0.7528; 0.3306 0.4909 0.0121; 0.4987 0.7526 0.9990; 0.5043 0.9246 0.2525; 0.5078 0.7532 0.5053; 0.4987 0.9190 0.7493; 0.8345 0.2505 0.9974; 0.6697 0.1613 0.2538; 0.6739 0.9979 0.5035; 0.8339 0.2498 0.5040; 0.6691 0.1657 0.7471; 0.8391 0.4187 0.7545; 0.6636 0.4990 0.9989; 0.8426 0.7499 0.9989; 0.8382 0.9195 0.2530; 0.6758 0.5003 0.5078; 0.8350 0.7496 0.5042; 0.6750 0.6718 0.7528; 0.8404 0.9149 0.7487", "Lu": "0.3316 0.0022 0.4902; 0.5032 0.4081 0.7453; 0.3282 0.6719 0.2346; 0.3291 0.4956 0.4820; 0.3285 0.6703 0.7533; 0.6681 0.0007 0.9912; 0.8396 0.4137 0.2442; 0.6691 0.6716 0.2461", "N": "0.9981 0.0037 0.1889; 0.1605 0.2466 0.1875; 0.9962 0.1639 0.4410; 0.1413 0.4073 0.4354; 0.9981 0.0044 0.6898; 0.1644 0.2464 0.6918; 0.9987 0.1658 0.9388; 0.1667 0.4127 0.9424; 0.0187 0.5125 0.1840; 0.1498 0.7656 0.1865; 0.9976 0.6638 0.4418; 0.1471 0.9140 0.4355; 0.0022 0.5003 0.6950; 0.1485 0.7611 0.6888; 0.0027 0.6654 0.9371; 0.1651 0.9191 0.9423; 0.3308 0.0041 0.1983; 0.5031 0.2412 0.1923; 0.3301 0.1865 0.4342; 0.5219 0.4077 0.4453; 0.3282 0.9969 0.6986; 0.4982 0.2266 0.6839; 0.3325 0.1662 0.9437; 0.4953 0.4162 0.9528; 0.3342 0.4790 0.2062; 0.5012 0.7710 0.1827; 0.3324 0.6848 0.4498; 0.5180 0.9132 0.4405; 0.3201 0.4924 0.6888; 0.5150 0.7568 0.6931; 0.3285 0.6615 0.9693; 0.4829 0.9116 0.9361; 0.6709 0.9999 0.1994; 0.8333 0.2335 0.1850; 0.6717 0.1627 0.4435; 0.8340 0.4151 0.4528; 0.6717 0.9987 0.6980; 0.8338 0.2522 0.6933; 0.6656 0.1840 0.9338; 0.8372 0.4192 0.9473; 0.6539 0.4927 0.1844; 0.8491 0.7597 0.1860; 0.6697 0.6648 0.4541; 0.8344 0.9141 0.4433; 0.6828 0.5084 0.6965; 0.8368 0.7519 0.6921; 0.6688 0.6686 0.9459; 0.8506 0.9094 0.9352"}}, "run_times": ["one phase's search with PET-MAD, and its r²SCAN+rVV10 relaxations in our DFT code (96 atoms): 163 s on 4 vCPUs (AMD EPYC).", "one phase's search with PET-MAD, and its r²SCAN+rVV10 relaxations in our DFT code (96 atoms): 118 s on 8 vCPUs (AMD EPYC).", "one phase's r²SCAN+rVV10 relaxations in our DFT code as a clamped film, with starts and steps from PET-MAD (96 atoms): 366 s on 8 vCPUs (Intel Xeon).", "one route's r²SCAN+rVV10 relaxations and elastic bands in our DFT code, with starts and steps from PET-MAD (96 atoms): 1,792 s on 8 vCPUs (Intel Xeon).", "r²SCAN+rVV10 single points in our DFT code, with a search for lower electronic states and Bader charges (96 atoms): 722 s on 8 vCPUs (AMD EPYC).", "the phases, bands and saddle relaxed again in r²SCAN, in our DFT code, with steps from PET-MAD (96 atoms): 1,147 s on 8 vCPUs (Intel Xeon).", "r²SCAN single points in our DFT code, with a search for lower electronic states (96 atoms): 155 s on 8 vCPUs (Intel Xeon).", "the phases, bands and saddle relaxed again in PBEsol, in our DFT code, with steps from PET-MAD (96 atoms): 693 s on 8 vCPUs (Intel Xeon).", "PBEsol single points in our DFT code, with a search for lower electronic states (96 atoms): 127 s on 8 vCPUs (Intel Xeon).", "the phases, bands and saddle relaxed again in LDA, in our DFT code, with steps from PET-MAD (96 atoms): 819 s on 8 vCPUs (Intel Xeon).", "LDA single points in our DFT code, with a search for lower electronic states (96 atoms): 70 s on 8 vCPUs (AMD EPYC).", "HSE06 single points in our DFT code, with a search for lower electronic states (96 atoms): 34 s on one H100."]}